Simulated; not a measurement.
{"formula": "Mo3S4", "space_group": "R-3", "property": "dilute substitutional solute", "of": {"solute": "Sn"}, "method": {"name": "r²SCAN supercell, relaxed in a fixed cell and corrected for its strain", "program": "dft", "known_error": "In pure non-magnetic metals, plain r²SCAN missed 22 measured heats of solution by 0.13 eV on average and up to 0.5, 32 changes of volume by 0.6 Å³ and up to 3.8, with transition metals' the worst, and 18 bindings with a vacancy by 0.07 eV and up to 0.2, and all three heats at saturation were 0.3 to 0.7 eV too high; no compound was checked."}, "notes": ["One atom of Sn took the place of one of S or Mo in a supercell of 56 atoms that repeats every 11.0 Å, and the atoms were relaxed in the fixed cell. Each of three unlike sites was calculated.", "An element's sites are numbered in the order in which the structure lists them."], "structure": {"cell": {"a": 9.243, "c": 10.955}, "sites": [["Mo", "18f", 0.0137, 0.1743, 0.3896], ["S", "6c", 0, 0, 0.2206], ["S", "18f", 0.019, 0.3785, 0.2476]], "relaxed_in": "r²SCAN", "starting_structure": "a measured one from the Crystallography Open Database"}, "values": {"replaces": "S", "site": ["S", "6c", 0, 0, 0.2206], "heat_of_solution_from_its_element_eV": 0.77, "chemical_potential_of_the_replaced_atom_for_that_heat_from_its_element_eV": -1.47, "heat_of_solution_at_saturation_eV": 0.77, "change_of_volume_Å3_per_solute_atom": 2.4}, "ground_state": {"method": "r²SCAN", "program": "dft", "energy_above_hull_meV_per_atom": 51, "magnetic_order": "none"}, "notes_on_the_results": {"notes": ["Its heat of solution on S1 is 0.77 eV, counted from grey Sn (space group Fd-3m). By these energies the host lies above a mixture of other phases, and so can't grow in equilibrium. The conditions that those would set stand in for its growth, with a chemical potential, counted from the element at 0 K, of −1.47 eV for S. The heat would be 1.05 eV on S2 and 3.08 eV on Mo. None of the compounds of Sn that were calculated would form first in that growth, so the heat at saturation is the same. The higher the heat at saturation, the less dissolves. The host lies 51 meV per atom above its competing phases of other formulas, and is taken as level with them for the chemical potentials, which is a convention: setting them by the host and some of those phases could move a heat by many times that much. r²SCAN puts grey tin about 0.1 eV too low beside the metal, which raises a heat that is counted from it.", "With the Sn on S1, relaxing moves the nearest atoms: 3 Mo by 0.02 Å outwards. The Sn ends 0.88 Å off the site, and as nearest neighbours has 6 S at 3.00 to 3.48 Å and 3 Mo at 3.17 Å. By the cell's stress and the host's bulk modulus, each atom of Sn would swell the crystal by 2.4 Å³, or 12% of a mean atom's volume. This state has no moments, and no run started with one on the solute.", "On S2 the Sn would change the volume by +4.9 Å³, ends 0.73 Å off the site, and has 4 Mo at 2.67 to 3.12 Å and 2 S at 2.85 to 3.13 Å. On Mo it would change the volume by +6.8 Å³, and has 5 S at 2.43 to 2.65 Å and 5 Mo at 2.85 to 3.34 Å.", "No site between the atoms was calculated. Each cell was relaxed again after the Sn had been pushed 0.3 Å off its place, so that no symmetry could hold it. That gained no more than 0.02 eV. A lower form may still have been missed. Zero-point motion and the entropy of vibrations are left out."]}, "run_times": {"this_property": ["Choice of a supercell: 3 s on 16 vCPUs (AMD EPYC).", "r²SCAN single point, 9 runs: from 13 s (14 atoms, 640 k-points) to 3.2 min (56 atoms, 160 k-points) on 16 vCPUs, summing to 15 min.", "r²SCAN relaxation in a fixed cell, 9 runs (56 atoms, 3×3×3 k-mesh): from 55 s (10 steps) to 2.3 min (13 steps) on 16 vCPUs (AMD EPYC), summing to 14 min.", "Together these used 7.7 vCPU-hours.", "Its runs, timed or not, include those on the perfect crystal, but not any shared ones behind its elements' energies and its competing phases."]}}